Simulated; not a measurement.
{"formula": "Sr2Pd3AlSn4", "space_group": "P-4m2", "property": "plasma frequency and Fermi velocity", "method": {"name": "r²SCAN", "program": "The DFT code and BoltzTraP2 26.3.1", "known_error": "In our tests on 28 metals, its plasma frequencies missed the measured ones by 13% in the median and were mostly too high, most of all in the magnets Fe and FeSn, at 1.7 and 2.6 times the measured."}, "notes": ["BoltzTraP2 interpolated the bands from 234 irreducible k-points. The sums over the Fermi surface are at 300 K, without spin–orbit coupling. The plasma frequency is Drude's, unscreened. All electrons are taken to have one mean free path λ, which isn't calculated. Correlations that make electrons heavier are left out."], "values": {"plasma_frequency_eV": 4.68, "rms_fermi_velocity_1e5_m_per_s": 7.03, "resistivity_times_mean_free_path_1e-16_ohm_m2": 16.2, "lowest_plasma_frequency_eV": 3.38, "highest_plasma_frequency_eV": 5.22, "resistivity_times_mean_free_path_along_best_axis_1e-16_ohm_m2": 13.3, "resistivity_times_mean_free_path_along_worst_axis_1e-16_ohm_m2": 29.0}, "structure": {"cell": {"a": 4.519, "c": 11.488}, "sites": [["Sr", "2g", 0, 0.5, 0.2513], ["Pd", "1a", 0, 0, 0], ["Pd", "2g", 0, 0.5, 0.6301], ["Al", "1b", 0.5, 0.5, 0], ["Sn", "1c", 0.5, 0.5, 0.5], ["Sn", "1d", 0, 0, 0.5], ["Sn", "2g", 0, 0.5, 0.8626]], "relaxed_in": "r²SCAN", "starting_structure": "a calculated one from the Alexandria database"}, "ground_state": {"method": "r²SCAN", "program": "dft", "energy_above_hull_meV_per_atom": 89, "magnetic_order": "none"}, "notes_on_the_results": {"notes": ["The plasma frequency is 5.22 eV in the ab plane and 3.38 along c, with a root mean square of 4.68. On their own k-mesh, these sums have 0.40 states per eV and atom at the Fermi level.", "The resistivity times λ is 13.3 × 10⁻¹⁶ Ω m² in the ab plane and 29.0 along c, with a harmonic mean of 16.2."]}, "run_times": {"this_property": ["r²SCAN single point with band energies (10 atoms, 196 k-points, bands at 42 k-points): 38 s on 4 vCPUs (Intel Xeon).", "r²SCAN single point with band energies, 4 runs (10 atoms, 196 k-points): from 13 s (bands at 234 k-points) to 67 s (bands at 320 k-points) on 16 vCPUs, summing to 2.2 min.", "BoltzTraP2, band interpolation and Boltzmann transport, 3 runs (10 atoms, 6 bands): from 4 s (98 irreducible k-points) to 6 s (42 irreducible k-points) on 4 vCPUs (AMD EPYC), summing to 15 s.", "Together these used 38 vCPU-minutes."]}}